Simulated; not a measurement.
{"formula": "LaPt2", "space_group": "Fd-3m", "property": "relaxed structure and ground state", "method": {"name": "LDA", "program": "dft", "in_general": "The crystal is relaxed with density functional theory in a plane-wave PAW code, using LDA, the local density approximation, with spin. DFT starts from a learned potential's guess (PET-MAD or PET-OMat) where that lies near the starting structure, and from the starting structure too where the guess goes far. A few collinear magnetic orders are tried wherever a moment survives, and the relaxation keeps the starting symmetry unless such an order lowers it. All this is at 0 K, for perfectly ordered crystals, without zero-point energy, spin–orbit coupling, a Hubbard U or long-range dispersion forces.", "caveats": ["Its PAW files were made for PBE, and in tests two programs' LDA formation energies typically differed by 0.01 eV per atom, and by 0.02 in oxides."]}, "structure": {"origin_choice": 2, "cell": {"a": 7.695}, "sites": [["La", "8a", 0.125, 0.125, 0.125], ["Pt", "16d", 0.5, 0.5, 0.5]], "relaxed_in": "LDA", "starting_structure": "a measured one from the Crystallography Open Database", "before_relaxation": {"space_group": "Fd-3m", "origin_choice": 2, "cell": {"a": 7.781}, "sites": [["La", "8a", 0.125, 0.125, 0.125], ["Pt", "16d", 0.5, 0.5, 0.5]]}}, "values": {"volume_Å3_per_atom": 18.98, "density_g_per_cm3": 15.43, "formation_energy_eV_per_atom": -1.09, "band_gap_eV": 0.0, "magnetic_order": "none"}, "measured": ["Measured at an unlisted temperature: a = 7.781 Å (Erdmann and Keller, Journal of Solid State Chemistry 7, 40, 1973; COD 1523578). The relaxed volume is 3.3% smaller."], "notes_on_the_results": {"notes": ["Relaxed LaPt₂: space group Fd-3m, 6 atoms in the primitive cell, 18.98 Å³ per atom, 15.43 g/cm³", "Neighbours: La has 12 Pt at 3.19 Å and 4 La at 3.33 Å. Pt has 6 Pt at 2.72 Å and 6 La at 3.19 Å [icosahedron].", "Formation energy: −1.090 eV per atom, from double hcp La (space group P6_3/mmc) and fcc Pt (space group Fm-3m).", "Magnetism: no moments. No lower state came from starting with parallel spins.", "Band gap (LDA): none, so it is a metal. The density of states at the Fermi level, averaged over about 0.1 eV, is 0.32 per eV per atom."]}, "run_times": {"this_calculation": ["LDA single point, 5 runs (6 atoms): from 3 s (7×7×7 k-mesh, spin-polarised, light settings) to 5 s (9×9×9 k-mesh) on 4 vCPUs (AMD EPYC), summing to 21 s.", "LDA relaxation (6 atoms, 7×7×7 k-mesh, 5 steps): 5 s on 4 vCPUs (AMD EPYC).", "LDA single point with band energies (6 atoms, 7×7×7 k-mesh, bands at 72 k-points): 4 s on 4 vCPUs (AMD EPYC).", "Together these used 2.0 vCPU-minutes."]}}